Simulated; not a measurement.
{"formula": "Rb5NpO6", "space_group": "C2/m", "property": "refractive index and optical absorption", "method": {"name": "r²SCAN by independent particles, moved to HSE06's gap, without excitons, local fields, phonons or spin–orbit coupling", "program": "dft", "known_error": "In our tests on 54 crystals with direct gaps over 1.2 eV, it missed the refractive index measured below the gap by 3% on average, while Abbe numbers were about a quarter too high, and absorption near the edge was often only half the measured."}, "notes": ["The onsets share the error of HSE06's gap. In our three tests on gaps that end in an empty f level, HSE06 without spin–orbit coupling lay 0 to 1.1 eV above the measured optical gap.", "Coordinates of k are in the reciprocal axes of the conventional cell.", "The remaining notes are on the crystal's structure and ground state.", "Where empty 5f levels set the gap, that in r²SCAN can be far narrower than a hybrid functional's, and we haven't tested it against measurement.", "With spin–orbit coupling a gap in r²SCAN is usually too narrow, so it needn't be nearer the real one than the gap without."], "caution": "Some of these results are doubtful; see the notes after them.", "values": {"refractive_index_at_long_wavelengths": 1.79, "electronic_permittivity": 3.22, "refractive_index_at_589_nm": 1.84, "refractive_index_at_589_nm_by_polarisation": {"at 5° from a": 1.83, "along b": 1.83, "nearly perpendicular to the ab plane": 1.85}, "birefringence_at_long_wavelengths": 0.016, "birefringence_at_589_nm": 0.018, "abbe_number": 24, "onset_of_direct_absorption_at_1_per_μm_eV": 4.29, "onset_above_band_gap_eV": 1.01, "onset_of_direct_absorption_at_10_per_μm_eV": 4.41, "direct_absorption_at_589_nm_per_μm": 0, "efficiency_of_an_ideal_solar_cell_0.5_μm_thick_by_direct_absorption_percent": 0.2}, "structure": {"cell": {"a": 6.809, "b": 11.644, "c": 6.607, "beta": 110.34}, "sites": [["Rb", "2a", 0, 0, 0], ["Rb", "4g", 0, 0.3308, 0], ["Rb", "4h", 0, 0.1658, 0.5], ["Np", "2d", 0, 0.5, 0.5], ["O", "4i", 0.3216, 0, 0.6905], ["O", "8j", 0.1862, 0.3769, 0.6924]], "relaxed_in": "r²SCAN", "starting_structure": "a calculated one from the Alexandria database"}, "ground_state": {"method": "r²SCAN", "program": "dft", "energy_above_hull_meV_per_atom": 0, "magnetic_order": "none"}, "notes_on_the_results": {"notes": ["Every transition is moved up by 1.72 eV, which makes the least direct gap 3.30 eV, as in HSE06. That is also its band gap, to within 0.02 eV.", "The transition across r²SCAN's least direct gap, at the zone-boundary point k = (0.5, 0.5, −0.5), is forbidden or nearly so: its Kane energy 2|p|²/m is under 0.01 eV. No transition at that point up to 3.0 eV higher has a mean Kane energy of 1 eV.", "Direct absorption that is under 1 per μm, but can still matter in a thick piece, begins at the least direct gap of 3.30 eV.", "The polarisations' onsets lie close together: their spread, from where one reaches 1 per μm to where all do, is 0.04 eV.", "Up to 10 eV, the mean ε₂, smoothed by 0.1 eV, has peaks of 5.6 at 4.7 eV, 1.2 at 6.1 eV, 5.0 at 7.3 eV and 5.8 at 8.4 eV.", "The shift exceeds the gap that it corrects, so the strength of the absorption near the edge is uncertain. With an empty 5f shell, the real absorption can begin far under HSE06's gap. UO₃'s begins about 1 eV under it (Wei et al., Chem. Sci. 16, 6744, 2025), and uranyl salts absorb from 2.5 eV (Skrodzki et al., Sci. Rep. 8, 11629, 2018), though our HSE06 gives UO₂F₂ a gap of 5.0 eV. If p, d or f levels of Np form a band edge, spin–orbit coupling mixes them, which can brighten a weak or forbidden transition, though not one that parity forbids. r²SCAN misplaces the f levels of Np, so the transitions from or to them are unreliable.", "Spin–orbit coupling, which is left out, narrows the least direct gap by 0.35 eV, and may move the onsets by as much. A solar cell's efficiency could be far from this one."]}, "run_times": {"this_property": ["HSE06 single point with band energies (12 atoms, 36 k-points, bands at 5 k-points): 2.2 min on 16 vCPUs (Intel Xeon).", "r²SCAN single point with independent-particle optics, 2 runs (12 atoms, 80 k-points): 41 s (1 k-point for the optics, 32 empty bands) and 12 min (60 empty bands, k·p interpolation between the k-points) on 4 vCPUs (Intel Xeon).", "Together these used 87 vCPU-minutes."]}}